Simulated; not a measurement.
{"material": "amorphous Al₅₅La₂₉Nb₁₆ oxide", "nominal_atomic_percent": {"Al": 20.68, "La": 10.9, "Nb": 6.02, "O": 62.41}, "how_its_cells_were_made": "The learned potential PET-MAD-S 1.6 cooled 6 melts of about 101 atoms (starting temperature 3600 to 3900 K) at 78 to 86 K/ps, with its pressure corrected to DFT's, to 45% of their starting temperature, and then to 300 K in a few ps. VASP, in r²SCAN+rVV10 without spin, then relaxed each glass's atoms and volume at 0 K. Springs kept the hot anions from pairing. So fast a quench leaves more disorder than a real glass has, and the composition may really crystallise or unmix.", "cell": "Number 2 of 6. One cell's values scatter about the glass's.", "atoms_in_the_cell": {"Al": 21, "La": 11, "Nb": 6, "O": 63}, "structure": {"method": "A learned potential's quench, last relaxed in r²SCAN+rVV10 by our DFT code.", "cubic_cell_side_angstrom": 10.864, "positions_angstrom": {"Al": [[3.87, 8.98, 7.93], [0.21, 6.06, 7.25], [4.67, 3.1, 2.79], [4.42, 4.89, 5.18], [7.95, 2.93, 7.65], [5.64, 7.7, 5.69], [7.06, 2.19, 2.74], [6.58, 10.84, 7.27], [10.39, 5.75, 3.3], [2.64, 7.04, 5.65], [1.7, 7.64, 2.74], [8.65, 10.41, 2.15], [7.14, 9.93, 4.39], [7.85, 6.31, 7.61], [10.07, 6.85, 9.64], [3.82, 3.37, 8.47], [1.97, 9.03, 10.61], [3.94, 0.46, 4.75], [5.79, 5.56, 9.8], [5.24, 2.25, 6.11], [10.26, 8.15, 0.95]], "La": [[6.65, 1.71, 10.26], [10.78, 3.54, 9.13], [4.95, 6.9, 2.43], [6.62, 8.79, 10.12], [1.11, 10.63, 3.06], [1.68, 3.31, 5.56], [9.8, 10.69, 9.78], [2.72, 6.0, 10.01], [7.58, 4.91, 4.69], [9.81, 8.52, 5.52], [2.74, 1.62, 10.75]], "Nb": [[2.11, 4.44, 2.16], [8.05, 4.75, 0.97], [5.27, 10.59, 1.91], [10.35, 2.61, 1.97], [1.15, 0.05, 6.87], [9.31, 1.49, 5.08]], "O": [[0.58, 7.88, 10.47], [1.42, 10.64, 10.3], [2.29, 3.58, 9.36], [7.97, 4.61, 7.19], [5.73, 3.91, 5.74], [7.63, 10.67, 8.79], [10.7, 9.83, 7.66], [0.75, 8.66, 3.93], [4.65, 10.74, 0.2], [6.29, 3.89, 2.83], [4.53, 4.95, 8.77], [9.53, 6.88, 7.86], [8.57, 9.29, 3.55], [1.07, 4.97, 3.69], [6.53, 1.9, 7.42], [6.63, 4.26, 10.65], [5.45, 6.23, 4.69], [0.94, 1.63, 7.74], [9.24, 2.09, 6.78], [6.95, 0.28, 3.06], [4.53, 2.14, 9.48], [2.71, 10.17, 7.47], [2.98, 7.32, 3.94], [7.73, 10.66, 0.63], [3.8, 10.6, 3.1], [4.96, 6.58, 0.08], [2.99, 5.35, 6.04], [2.23, 0.62, 5.17], [5.17, 0.4, 6.0], [0.81, 4.2, 0.87], [9.62, 0.98, 2.8], [8.58, 2.62, 9.26], [10.58, 1.89, 0.29], [3.68, 2.74, 6.85], [5.76, 8.91, 4.46], [3.16, 8.34, 9.45], [2.19, 8.86, 1.51], [3.67, 4.38, 3.64], [0.6, 5.86, 8.98], [6.91, 6.63, 9.03], [9.52, 6.28, 4.67], [2.6, 6.18, 1.62], [7.74, 2.35, 4.38], [5.92, 8.87, 1.64], [8.19, 2.69, 1.4], [5.53, 9.51, 8.04], [9.31, 5.38, 10.55], [1.06, 7.29, 6.37], [4.53, 2.06, 4.26], [7.8, 10.55, 5.89], [5.56, 1.76, 1.76], [7.45, 6.17, 1.89], [10.62, 0.04, 5.25], [3.54, 3.38, 1.4], [7.24, 7.28, 6.29], [0.01, 6.98, 2.13], [0.21, 4.39, 6.87], [4.03, 7.83, 6.55], [9.01, 8.07, 10.51], [10.18, 9.81, 1.38], [1.29, 2.29, 2.55], [10.42, 2.78, 4.43], [9.51, 4.43, 2.47]]}}, "density": {"method": "The volume that VASP's r²SCAN+rVV10 gave after the learned potential's quench.", "known_error": "It was 4% from the measured density (root mean square) in 45 oxide glasses and dense films.", "g_per_cm3": 4.74}, "thermal_conductivity": {"method": "Calculated by the harmonic theory of Allen and Feldman, in r²SCAN+rVV10 without spin, by our plane-wave PAW DFT code. That relaxed the cell's atoms again at its volume, to 0.003 eV/Å, and found its force constants by perturbation theory, at 500 eV and Γ. They were interpolated to 4×4×4 wavevectors, with the long-ranged forces of the Born charges. A mode's diffusivity sums its couplings to the others by the heat flux, and we gave that sum's delta function a Gaussian's standard deviation of 1.2 meV, which is four spacings of the lower half of the modes. The modes have Bose–Einstein statistics, and the structure is frozen at every temperature. Anharmonicity, the long free paths of sound waves, any electrons' heat and a film's interfaces are left out.", "known_error": "It usually reads low, and it failed its check on films. For about 55 bulk oxide glasses at room temperature, it gave a median 0.8 of the measured value, and 0.65 to 1.1 for eight in ten. About a quarter of those were measured as diffusivities, which we multiplied by our own heat capacities. For 19 oxide and nitride films the median was 0.8 too, but that range was 0.5 to 1.6, and it predicted the changes between one laboratory's films no better than assuming none. In–Zn and In–Ga–Zn oxides read 0.45 to 0.75, and no oxide of Hf or Zr could be checked. Other temperatures are nearly unchecked, and the cold values can be much lower still, as Si₃N₄'s was at 100 K.", "at_300_k_w_per_m_k": 0.867, "along_x_y_and_z_at_300_k_w_per_m_k": [0.879, 0.849, 0.872], "by_temperature_w_per_m_k": {"100 K": 0.407, "150 K": 0.579, "200 K": 0.707, "250 K": 0.799, "300 K": 0.867, "400 K": 0.953, "500 K": 1.0, "600 K": 1.03}}, "dielectric_response": {"method": "Perturbation theory in r²SCAN+rVV10 by our DFT code, on a shifted 2×2×2 mesh, with the ions' part from the harmonic modes at Γ. One soft mode can dominate that part in a cell.", "known_error": "These weren't themselves checked against measurements. In 356 oxide cells both constants were a median 2% above those of a method in VASP, whose static constant erred by about 25% against measured oxides. That one was 1.6 to 1.8 times too high for five of nine films with much La or Zr, and only 0.4 to 0.6 of the four highest measured constants, those of Nb₂O₅, SrTa₂O₆, LaLuO₃ and a bismuth borate.", "electronic_dielectric_constant": 3.65, "static_dielectric_constant": 17.7, "mean_born_charges_e": {"Al": 2.84, "La": 4.13, "Nb": 4.96, "O": -2.14}}, "run_times": ["r²SCAN+rVV10 relaxation, perturbation theory with a field and Allen–Feldman sums in our DFT code (101 atoms): 473 s on 16 vCPUs (AMD EPYC)."]}